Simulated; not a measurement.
{"formula": "La2CoFeO6", "space_group": "P2_1/c", "property": "magnetic ground state among collinear orders", "method": {"name": "r²SCAN+U (U = 2.3 eV on Co and 2.5 eV on Fe)", "program": "dft", "known_error": "On oxides and halides with a U in our tests, it told rightly whether a magnet has a net moment or is an antiferromagnet in 158 of 184, missed measured ordered moments by 0.3 μB on average, and gave an order to 10 of 11 that really have none. Its competing phases and elements may have used any of our builds. Put on one zero, their energies agreed within 0.13 meV per atom in nine of ten, but about one magnetic run in fifty ended in another state."}, "notes": ["The moments are spins alone, and a site's is that within a sphere whose radius is about 0.4 of its atom's shortest bond.", "A label such as O1 counts that element's sites, in the structure's order.", "In our tests on oxides, the gap in r²SCAN with a U missed measured ones by 0.5 eV on average, and was about as often too wide as too narrow."], "caution": "Some of these results are doubtful; see the notes after them.", "structure": {"cell": {"a": 5.499, "b": 5.462, "c": 9.479, "beta": 125.33}, "sites": [["La", "4e", 0.2448, 0.0202, 0.7493], ["Co", "2a", 0, 0, 0], ["Fe", "2d", 0.5, 0, 0.5], ["O", "4e", 0.1875, 0.23, 0.465], ["O", "4e", 0.2335, 0.7231, 0.4648], ["O", "4e", 0.3118, 0.0069, 0.2461]], "relaxed_in": "r²SCAN+U (U = 2.3 eV on Co and 2.5 eV on Fe)", "starting_structure": "a calculated one from the Materials Project"}, "values": {"magnetic_order": "ferromagnetic", "kind_of_order_is_decided_in_this_method": true, "net_moment_μB_per_formula_unit": 5.0, "magnetisation_T": 0.5, "site_moments_μB": {"Co": 0.23, "Fe": 3.91, "O1": 0.08, "O2": 0.08, "O3": 0.08}, "list_of_orders": [{"order": "parallel spins", "energy_meV_per_magnetic_atom": 0}, {"order": "spins opposed in 2/5 of the Fe–Fe pairs at 5.47 Å and none at 5.50 Å", "energy_meV_per_magnetic_atom": 23}, {"order": "spins opposed in 3/10 of the Fe–Fe pairs at 5.47 Å and none at 5.50 Å", "energy_meV_per_magnetic_atom": 26}, {"order": "spins opposed in 2/5 of the Fe–Fe pairs at 5.47 Å and all at 5.50 Å", "energy_meV_per_magnetic_atom": 39}]}, "ground_state": {"method": "r²SCAN+U", "program": "dft", "energy_above_hull_meV_per_atom": 0}, "notes_on_the_results": {"notes": ["By their coarse meshes of k-points, the list's energies can be several meV off.", "The pairs that O bridges at over 140° are Co–O–Fe at 3.87 Å (159 to 161°).", "This is the lowest state found from 15 collinear starts. The list's distances and energies, per Fe, are from rougher runs with fewer k-points, on the structure relaxed from parallel spins. With the two compared states relaxed and with the full k-points, the best other state of short period (spins opposed in 3/5 of the pairs at 5.47 Å and all at 5.50 Å) lies 38 meV per Fe higher. An order that turns over less often, as with two layers up and two down, or unevenly, as with one spin in four, lies closer to parallel spins, at +23 meV per Fe with the full k-points, but isn't counted as the best other state. At least one more order whose period is longer than the shortest in its direction lies closer too, and isn't counted either. The list leaves out further states."]}}